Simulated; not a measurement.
{"formula": "Na2PbGeBr6", "space_group": "R3", "property": "Bader charges", "method": {"name": "r²SCAN+rVV10, with Bader's analysis of the density", "program": "our DFT code", "known_error": "In our tests on over 100 crystals, our DFT code's and VASP's mean charges of an element differed by 0.01 e in the median, and by about 0.3 e at most, in perchlorates, where our DFT code's match a calculation with all the electrons."}, "notes": ["A Bader charge is not an oxidation state: in a salt it's usually smaller, and in an alloy it also counts how the atoms share the space.", "Our own script averages the atoms' charges, and gives any maximum of the density on a bond between two like atoms of a non-metal or metalloid to those atoms.", "The values leave out spin–orbit coupling.", "The remaining notes are on the crystal's structure and ground state.", "Without spin–orbit coupling, the gap in r²SCAN+rVV10 of a halide of Tl or Pb is typically about 10% too narrow.", "With spin–orbit coupling a gap in r²SCAN+rVV10 is usually too narrow, so it needn't be nearer the real one than the gap without."], "structure": {"cell": {"a": 7.317, "c": 19.854}, "sites": [["Na", "3a", 0, 0, 0], ["Na", "3a", 0, 0, 0.4928], ["Pb", "3a", 0, 0, 0.1905], ["Ge", "3a", 0, 0, 0.6848], ["Br", "9b", 0.01, 0.7073, 0.5975], ["Br", "9b", 0.0221, 0.341, 0.7599]], "relaxed_in": "r²SCAN+rVV10", "starting_structure": "a calculated one from the Alexandria database"}, "values": {"mean_charges_e": {"Na": 0.87, "Pb": 1.2, "Ge": 1.03, "Br": -0.66}, "mean_basin_volumes_Å3": {"Na": 9.5, "Pb": 25.5, "Ge": 18.0, "Br": 40.1}}, "ground_state": {"method": "r²SCAN+rVV10", "program": "our DFT code", "energy_above_hull_meV_per_atom": 35, "magnetic_order": "none"}, "run_times": {"this_property": ["Our DFT code, r²SCAN+rVV10 single point with Bader charges (10 atoms, 5×5×5 k-mesh): 57 s on 4 vCPUs (Intel Xeon)."]}}